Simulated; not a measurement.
{"formula": "BaInCrF6", "space_group": "P3m1", "property": "magnetic ground state among collinear orders", "method": {"name": "r²SCAN+U (U = 1 eV on Cr)", "program": "dft", "known_error": "On oxides and halides with a U in our tests, it told rightly whether a magnet has a net moment or is an antiferromagnet in 158 of 184, missed measured ordered moments by 0.3 μB on average, and gave an order to 10 of 11 that really have none. Its competing phases and elements may have used one too. Put on one zero, their energies agreed within 0.13 meV per atom in nine of ten, but about one magnetic run in fifty ended in another state."}, "notes": ["The moments are spins alone, and a site's is that within a sphere whose radius is about 0.4 of its atom's shortest bond.", "In our tests on five chlorides and bromides, the gap in r²SCAN with a U was up to 1.5 eV too narrow. We have tested no fluoride, whose gap may be several eV too narrow."], "caution": "Some of these results are doubtful; see the notes after them.", "structure": {"cell": {"a": 5.759, "c": 4.664}, "sites": [["Ba", "1a", 0, 0, 0], ["In", "1b", "1/3", "2/3", 0.4642], ["Cr", "1c", "2/3", "1/3", 0.6825], ["F", "3d", 0.5083, 0.4917, 0.9132], ["F", "3d", 0.8323, 0.1677, 0.4713]], "relaxed_in": "r²SCAN+U (U = 1 eV on Cr)", "starting_structure": "a calculated one from the Alexandria database"}, "values": {"magnetic_order": "ferromagnetic", "kind_of_order_is_decided_in_this_method": false, "net_moment_μB_per_formula_unit": 3.0, "magnetisation_T": 0.26, "site_moments_μB": {"Cr": 2.4}, "list_of_orders": [{"order": "spins opposed in all of the Cr–Cr pairs at 4.66 Å and 2/3 at 5.76 Å", "energy_meV_per_magnetic_atom": -0.2}, {"order": "spins opposed in none of the Cr–Cr pairs at 4.66 Å and 2/3 at 5.76 Å", "energy_meV_per_magnetic_atom": -0.1}, {"order": "parallel spins", "energy_meV_per_magnetic_atom": 0}, {"order": "spins opposed in all of the Cr–Cr pairs at 4.66 Å and none at 5.76 Å", "energy_meV_per_magnetic_atom": 0.0}]}, "ground_state": {"method": "r²SCAN+U", "program": "dft", "energy_above_hull_meV_per_atom": 44}, "notes_on_the_results": {"notes": ["By their coarse meshes of k-points, the list's energies can be several meV off.", "The lowest orders that were compared lie within 1 meV per magnetic atom of each other, so in this method the crystal would order only below about 10 K, if at all, unless other pairs of spins couple more strongly.", "The magnetic order is undecided, since the lowest states are too close to rank with confidence. One of them has opposed spins and no net moment, and the values are for another.", "No state is clearly lower than this one, of those found from five collinear starts. The list's distances and energies, per Cr, are from rougher runs with fewer k-points, on the structure relaxed from parallel spins. With the full k-points, and relaxed only where that promised a gain, the best other state lies 0.2 meV per Cr lower. That is so slight that parallel spins are shown by convention. The gap depends on the order: in r²SCAN+U and on the same k-points, another state, with opposed spins and no net moment, has a gap that is 0.14 eV wider. The list leaves out the state without moments, which lies at +3494."]}}